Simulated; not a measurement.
{"formula": "RbCoPuCl6", "space_group": "C2", "property": "effective masses", "method": {"name": "r²SCAN+U+rVV10 without spin–orbit coupling or phonons, as the bare bands' conductivity masses, averaged over each edge's carriers at 300 K", "program": "The DFT code and BoltzTraP2 26.3.1"}, "notes": ["A carrier's mass is the harmonic mean over directions.", "The distance to the next band is the least at one k-point, among the states within 0.1 eV of the edge.", "A density-of-states mass is that of one band with both spins which would hold as many carriers.", "The moments are held in their order, which a real crystal may have lost at 300 K. Another order, even of nearly the same energy, can halve or double a heavy mass.", "Values are capped at 50 mₑ. A heavier mass is only rough, and the interpolation's noise can make it far too light.", "These masses can depend strongly on the U, and with the same U two codes differed by a quarter in one of our tests. Real carriers in such a crystal may hop as small polarons, which are left out.", "In reality an actinide's 5f bands are much changed by spin–orbit coupling and by correlation, which are left out, so the figures for any edge that is made of them are only a rough guide.", "Coordinates of k are in the reciprocal axes of the conventional cell.", "The remaining notes are on the crystal's structure and ground state.", "The crystal's structure is within 0.1 Å of space group P312.", "A partly filled 5f shell has several states in r²SCAN, and a calculation can end in one that is up to 0.1 eV per atom above the lowest, with another gap and another ranking of the magnetic orders.", "r²SCAN puts the filled 5f levels of plutonium too high and the empty ones too low, so the real gap may be much wider than r²SCAN's, as it was by 1.5 to 2 eV in our tests of three dioxides.", "With spin–orbit coupling a gap in r²SCAN+U+rVV10 is usually too narrow, so it needn't be nearer the real one than the gap without.", "r²SCAN+U+rVV10 can choose the wrong magnetic order, or give one to a crystal that really has none.", "With a U, an order of the d orbitals can distort a crystal far more than it really does."], "caution": "Some of these results are doubtful; see the notes after them.", "structure": {"cell": {"a": 6.733, "b": 11.718, "c": 7.029, "beta": 90.08}, "sites": [["Rb", "2a", 0, 0, 0], ["Co", "2b", 0, 0.3339, 0.5], ["Pu", "2b", 0, 0.6654, 0.5], ["Cl", "4c", 0.1285, 0.4862, 0.2904], ["Cl", "4c", 0.1594, 0.1919, 0.2924], ["Cl", "4c", 0.2031, 0.8235, 0.2946]], "relaxed_in": "r²SCAN+U+rVV10 (U = 2.3 eV on Co)", "starting_structure": "a calculated one from the Alexandria database"}, "values": {"electron_mass_mₑ": "over 50", "electron_masses_by_direction_mₑ": {"along b": "over 50", "at 5° from a": "over 50", "at 5° from the normal to the ab plane": "over 50"}, "electron_density_of_states_mass_mₑ": 19, "effective_density_of_conduction_states_at_300_K_per_cm3": 2.1e+21, "conduction_bottom_at": "zone-boundary point k = (0, 1, 0)", "distance_to_the_next_conduction_band_of_its_spin_eV": 0.01, "distance_to_the_conduction_bottom_of_the_other_spin_eV": 1.66, "hole_mass_mₑ": "over 50", "hole_masses_by_direction_mₑ": {"along a": "over 50", "along c": "over 50", "along b": "over 50"}, "hole_density_of_states_mass_mₑ": 24, "effective_density_of_valence_states_at_300_K_per_cm3": 2.9e+21, "valence_top_at": "zone-boundary point k = (0.5, 0.5, 0)", "distance_to_the_next_valence_band_of_its_spin_eV": 0.15, "distance_to_the_valence_top_of_the_other_spin_eV": 2.11}, "ground_state": {"method": "r²SCAN+U+rVV10", "program": "dft", "energy_above_hull_meV_per_atom": 67, "magnetic_order": "ferrimagnetic", "kind_of_order_is_decided_in_this_method": false}, "notes_on_the_results": {"notes": ["Electrons, whose edge lies at the zone-boundary point k = (0, 1, 0): 110 mₑ along b, 140 at 5° from a and 250 at 5° from the normal to the ab plane, with a harmonic mean of 140. Their density-of-states mass, that of one band with both spins which would hold as many carriers as all their valleys do, is 19.0 mₑ. At the edge's own wavevector, the next band of its spin lies 0.08 eV higher. Among the states within 0.1 eV of the edge, that vertical distance falls to about 0.01 eV. The other spin's edge lies about 1.66 eV higher.", "The valence band comes within 0.02 eV of its top at the zone-boundary point k = (0, 1, 0) too.", "Holes, whose edge lies at the zone-boundary point k = (0.5, 0.5, 0): 470 mₑ along a, 3000 along c and 6700 along b, with a harmonic mean of 1200. Their band comes within 0.02 eV of that edge at the zone-boundary point k = (0, 1, 0), where the gap counts as direct. Their density-of-states mass, that of one band with both spins which would hold as many carriers as all their valleys do, is 23.8 mₑ. At the edge's own wavevector, the next band of its spin lies 0.22 eV lower. Among the states within 0.1 eV of the edge, that vertical distance falls to about 0.15 eV. The other spin's edge lies about 2.11 eV lower.", "HSE06 puts the valence top at Γ, so the holes' masses may differ from these.", "The gap of these bands, 1.11 eV, is well under HSE06's, 3.44, so their edges may be other states than the real ones, or have other shapes.", "The remaining notes are on the crystal's structure and ground state.", "The crystal's relaxation began in space group P312 with 9 atoms in the primitive cell, and didn't keep that symmetry.", "The ground state's moments on plutonium are the spins alone, without the orbital moments that spin–orbit coupling brings. The real moments on plutonium, and their order, may be quite different, or they may vanish.", "The magnetic order is undecided, since the lowest states are too close to rank with confidence."], "on_the_method": {"known_error": "We have no test on magnets or on bands as narrow as its electrons' and holes', whose masses depend strongly on the functional and the U, and whose real carriers often hop as small polarons."}}, "run_times": {"this_property": ["r²SCAN+U+rVV10 single point with band energies, 4 runs (9 atoms, 160 k-points, spin-polarised): from 1.8 min (bands at 36 k-points) to 3.2 min (bands at 320 k-points) on 16 vCPUs (Intel Xeon), summing to 9.6 min.", "BoltzTraP2, band interpolation and Boltzmann transport (9 atoms, 6 bands, 55 irreducible k-points): 4 s on 4 vCPUs (AMD EPYC).", "Together these used 2.6 vCPU-hours."]}}